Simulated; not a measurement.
{"formula": "Sn3As4", "space_group": "P-43m", "property": "lattice thermal conductivity", "of": {"temperature_K": 300}, "method": {"name": "the phonons' Boltzmann equation with three-phonon, four-phonon and isotope scattering, and wave-like tunnelling between branches, on forces from r²SCAN+rVV10", "program": "The DFT code, phono3py 4.13 and FourPhonon 1.3, with our own scripts for the force constants", "known_error": "In our test of r²SCAN near 300 K on 44 crystals that are bonded in three dimensions, it lay typically 13% above single crystals' measured values and 50% above polycrystals', and one in ten was off by a factor of 2."}, "notes": ["The conductivity is a mean over directions, for the perfect lattice as it is at 0 K, whether or not that survives to this temperature.", "The force constants were fitted to the forces in 84 randomly displaced supercells, with Born charges found by perturbation theory with r²SCAN.", "The strongest bonds set the cubic forces' share, which says little of a loosely held atom.", "The carriers' medians are weighted by the heat that each mode carries, and that of the free path needn't be the product of the other two. These medians follow whichever modes still carry the heat, so more scattering can raise them.", "Branches are counted from the lowest at each wavevector.", "The phonons' mesh has 1,331 wavevectors, and a listed mode's share of the heat is that of all its equivalent wavevectors together. The modes nearest Γ also stand for the longer waves that the mesh misses, so their shares, and those of the lowest frequencies, depend on the mesh.", "Tunnelling between branches is in the conductivity, and is left out of the shares of the heat and of the medians.", "The grains' walls are taken to scatter every phonon.", "Wavevectors q are in the reciprocal axes of the conventional cell.", "The values leave out spin–orbit coupling."], "caution": "The crystal's structure or ground state is in some doubt; see the notes after the results.", "structure": {"cell": {"a": 5.777}, "sites": [["Sn", "3c", 0, 0.5, 0.5], ["As", "4e", 0.2141, 0.2141, 0.2141]], "relaxed_in": "r²SCAN+rVV10", "starting_structure": "a calculated one from the Materials Project"}, "values": {"conductivity_W_per_m_K": 9.5, "isotopically_pure_conductivity_W_per_m_K": 9.9, "conductivity_in_100_nm_grains_W_per_m_K": 5.1, "frequency_below_which_heat_is_carried_in_100_nm_grains_cm-1": {"50%": 51, "90%": 114}, "percent_of_heat_by_the_lowest_three_branches_in_100_nm_grains": 59, "lattice_thermal_diffusivity_mm2_per_s": 6.7, "isochoric_heat_capacity_MJ_per_m3_K": 1.43, "heat_carriers": {"median_free_path_nm": 64, "median_speed_km_per_s": 1.7, "median_lifetime_ps": 39, "percent_of_heat_capacity_that_carries_half_the_heat": 2.9}, "frequency_below_which_heat_is_carried_cm-1": {"50%": 42, "90%": 82}, "percent_of_heat_by_frequency_cm-1": {"0 to 20": 18, "20 to 40": 27, "40 to 60": 27, "60 to 80": 16, "80 to 100": 4, "100 to 120": 2, "over 120": 5}, "percent_of_heat_by_branch": {"1": 21, "2": 23, "3": 28, "4": 3, "5": 3, "6": 5, "7 to 21": 17}, "modes_that_carry_the_most_heat": [{"branch": 3, "at": "q = (1/11, 0, 0)", "equivalent_wavevectors": 6, "frequency_cm-1": 18, "speed_km_per_s": 3.4, "lifetime_ps": 340, "percent_of_heat": 7.5}, {"branch": 1, "at": "q = (1/11, 1/11, 0)", "equivalent_wavevectors": 12, "frequency_cm-1": 12, "speed_km_per_s": 1.6, "lifetime_ps": 330, "percent_of_heat": 2.9}, {"branch": 3, "at": "q = (2/11, 1/11, 0)", "equivalent_wavevectors": 24, "frequency_cm-1": 41, "speed_km_per_s": 2.9, "lifetime_ps": 64, "percent_of_heat": 2.9}, {"branch": 3, "at": "q = (1/11, 1/11, 0)", "equivalent_wavevectors": 12, "frequency_cm-1": 28, "speed_km_per_s": 3.5, "lifetime_ps": 60, "percent_of_heat": 2.4}, {"branch": 3, "at": "q = (2/11, 1/11, 1/11)", "equivalent_wavevectors": 24, "frequency_cm-1": 47, "speed_km_per_s": 3.0, "lifetime_ps": 52, "percent_of_heat": 2.3}, {"branch": 1, "at": "q = (1/11, 0, 0)", "equivalent_wavevectors": 6, "frequency_cm-1": 12, "speed_km_per_s": 2.3, "lifetime_ps": 230, "percent_of_heat": 2.3}, {"branch": 2, "at": "q = (1/11, 0, 0)", "equivalent_wavevectors": 6, "frequency_cm-1": 12, "speed_km_per_s": 2.3, "lifetime_ps": 230, "percent_of_heat": 2.3}, {"branch": 1, "at": "q = (2/11, 1/11, 0)", "equivalent_wavevectors": 24, "frequency_cm-1": 22, "speed_km_per_s": 2.2, "lifetime_ps": 96, "percent_of_heat": 2.3}], "heat_capacity_weighted_anharmonic_linewidth_percent_of_frequency": 0.49, "cubic_forces_at_classical_thermal_displacements_percent_of_harmonic": 18, "four_phonon_percent_of_heat_carrying_phonons_scattering": 9, "tunnelling_percent_of_conductivity": 1}, "ground_state": {"method": "r²SCAN+rVV10", "program": "dft", "energy_above_hull_meV_per_atom": 14, "magnetic_order": "none"}, "notes_on_the_results": {"notes": ["The conductivity would be 11% higher without four-phonon scattering, and 1% lower in the relaxation-time approximation.", "Our own correction for the longest sound waves, which phono3py's mesh samples poorly, gives 9% of the conductivity.", "By the fitted force constants, the lowest optical mode at Γ is 59 cm⁻¹, with 60% of its kinetic energy on Sn and 40% on As; and the lowest mode of the waves that double the cell, at R, is 24 cm⁻¹, with 55% of its kinetic energy on Sn and 45% on As. Under 40 cm⁻¹ the fit can be off by tens of cm⁻¹, and can hide a weak instability. A mode can be low because its atoms are heavy, so these shares needn't show which atom is held most loosely.", "A separate calculation of its harmonic spectrum, by frozen waves, found no imaginary mode at its own wavevectors.", "The remaining notes are on the crystal's structure and ground state.", "At its size, the gap in r²SCAN+rVV10 is typically 20 to 40% too narrow, by our tests, and can be under half the real one."]}, "run_times": {"this_property": ["Drawing of randomly displaced supercells: 1 s on 4 vCPUs (AMD EPYC).", "r²SCAN+rVV10 single point, 52 runs: from 5 s (35 atoms, 6 k-points) to 17 s (35 atoms, 16 k-points) on 16 vCPUs (AMD EPYC), summing to 8.3 min.", "r²SCAN+rVV10 single point, 36 runs: from 13 s (21 atoms, 2×2×2 k-mesh) to 24 s (28 atoms, 2×2×2 k-mesh) on 4 vCPUs (AMD EPYC), summing to 11 min.", "r²SCAN DFPT permittivity and Born charges with their ground state (7 atoms, 108 k-points, 500-point k-mesh for the density and further k-points of its own for the field's response): 80 s on 4 vCPUs (AMD EPYC).", "phono3py and FourPhonon, phonon Boltzmann transport with three-phonon scattering and randomly sampled four-phonon processes, after a fit of force constants to given forces (7 atoms, 1,331 three-phonon q-points): 55 s on 16 vCPUs (AMD EPYC).", "Together these used 3.3 vCPU-hours."]}}